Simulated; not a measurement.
{"property": "capture of carriers at a defect's level", "host": "SiGe, ordered as zinc blende (the real alloy is random)", "formula": "SiGe", "space_group": "F-43m", "defect": "Hg on a site of Si", "symbol": "Hg_Si", "level": "(+1/0)", "series": ["Capture at the levels of Hg_Si in SiGe, ordered as zinc blende (the real alloy is random)", "Capture at the (+1/0) level of Hg_Si in SiGe, ordered as zinc blende (the real alloy is random), alone and with a neighbouring defect", "Capture at the (+1/0) level of defects on a site of Si in SiGe, ordered as zinc blende (the real alloy is random)", "Capture at the (+1/0) level of Hg on a group-IV site, in several hosts"], "method": "Every value is calculated by DFT, and not measured, in our plane-wave PAW DFT code. Each is under its method's name: the screened hybrid HSE06; DD-r²SCAN, which is r²SCAN with a share of 1/ε∞ = 0.081 of unscreened exact exchange; the middle-range hybrid HISS; or plain r²SCAN, whose gap is too narrow. The cell has 216 sites, on r²SCAN's lattice, with a shifted 2×2×2 k-mesh and smooth cutoffs centred on 360 eV (HSE06 and HISS) and 390 eV (DD-r²SCAN and r²SCAN). The defect's runs and the band edges take large frozen cores for Ge. Each charge's start came from a search of many sites, shapes and spins in r²SCAN and HSE06. HSE06 relaxed those starts. To find two states that a downhill path joins, one charge's structure is then given the other charge and relaxed. Each method relaxed both states at those spins, and followed each along the line through the minima, with closed shells kept unpolarised. Lower electronic states were searched for at both minima's structures, and not at the other points. The points take a looser SCF tolerance than the default, which moved a test's energy by under 0.2 meV. Where the carrier leaves its orbital on the defect, the difference of the two curves is extended as a straight line. Levels have Kumagai and Oba's correction (Phys. Rev. B 89, 195205), and count from that method's own band edges. Cross-sections follow Alkauskas, Yan and Van de Walle (Phys. Rev. B 90, 075202), on each method's anharmonic curves. All take HSE06's electron–phonon coupling with the bands within 26 meV of the edge, uncorrected for the cell's charge, and a point charge's Sommerfeld factor at HSE06's harmonic mean mass. That analysis is by our own code. There is no spin–orbit coupling, dispersion term, vibrational entropy or narrowing of the gap by vibrations.", "lab_check": {"result": "This kind missed most of the marks that were set before it was compared with measurements. Only its levels passed. The figures are HSE06's, mostly for Si, Ge and GaN, and no gate oxide or silicon nitride was checked.", "levels": "Passed in HSE06 and DD-r²SCAN, and missed in the other two. 55 of 57 were found, and missed by 0.13 eV on average (10% of the gap), and by up to 0.67. DD-r²SCAN's missed by 0.13, HISS's by 0.18 and r²SCAN's by 0.28. Differences within a host missed by 0.14 eV, which is 90% of their mean size, though those over 0.2 eV had the right sign in 93% of pairs. The only three in oxides (Ga₂O₃ and ZnO) were all about 0.4 eV too shallow (34 to 71% of their depth). HSE06's gaps of GaN and AlN are 8% too narrow, and the other hybrids' 5 to 16% too wide. Oxides' gaps may be further off.", "relaxation_energies": "Missed. 20 were too large by 0.17 eV on average (53% of the measured mean), as an offset and not a factor, and the other hybrids' were larger still. In GaN about 0.07 eV of that comes from how the measured ones are defined. Changes within a host were good to 28%, and those over 0.1 eV had the right sign in 96% of pairs. Ten phonon energies were 37% too low, largely as they leave out the ions beyond the cell.", "light": "Missed. All 16 energies were too low, by 0.45 eV on average (17%; DD-r²SCAN's missed by 12% and HISS's by 11%) and by up to 1.3 in ZnO, though changes over 0.2 eV within a host all had the right sign. Ten widths in GaN were within 11% on average, but their order was unreliable.", "cross_sections": "Missed badly. 30 of 44 got a value. The 16 that release under three times their relaxation energy were off by a median factor of 10, and by up to 10⁵. The other 14 were off by a median factor of about 6,000, and by up to 10¹⁰ or more, nearly all too low, as were all 7 at attractive centres.", "barriers": "Missed. The cross-sections' own had a value for only 11, which missed by 0.02 eV on average, or as much as their size. Of the 16 classical barriers on the curves, 8 were under 0.1 eV, and the rest were 0.12 to 2.3 eV. So a high barrier or a small cross-section here doesn't show that the real capture is slow."}, "known_error": "A random sample, of 69 levels of 25 defects, was repeated in HSE06 in a cell about twice as large, at one k-point. In gaps over 2 eV the levels moved by 0.3% of the gap on average, the relaxation energies by 1.5% of their mean and the barriers by 5% of theirs. In narrower gaps those were 1.3%, 7% and 27%, the last mostly in a few cases. Cross-sections typically moved under twofold, but at worst by over 10⁵ (in Ge). By the later, fuller set of those repeats, about one in nine distances between the minima, and one in seven Huang–Rhys factors, moved by 10% or more. Searching 26 crossings in all coordinates changed their barriers by about 20% of their mean, and lowered 5 by over 0.1 eV. In a small cell, VASP's HSE06 repeated 172 sums of the two relaxation energies to 0.3% of their mean in the wider gaps, and to 0.5% in the narrower. In one more it ended in another electronic state, and was 55% higher. A barrier that rests on an extended curve is rough. Searching 47 defects again, with three times the random moves, found a state that was over 0.1 eV lower at 5 of their 154 stable charges (3%), all in oxides.", "definitions": "Q is the mass-weighted distance along the straight line from the higher charge's minimum (x = 0) to the lower's (x = 1). A charge's relaxation energy is its energy at the other's structure above its own minimum. Its phonon energy is from the cell's curvature along Q about that minimum, and its Huang–Rhys factor counts the phonons in its relaxation. A barrier on the curves is the least classical energy at which the two states meet, with the carrier at its band's edge. Tunnelling or a crossing off the line can make a real activation energy far lower, and a repulsive centre's field adds to it. Marcus's is (released − λ)²/4λ, for the mean relaxation energy λ, where the two are within twofold. A capture is inverted if it releases more than the final charge's relaxation energy. Light's energies are vertical ones, between the level and that band's edge. They're given where they lie in the gap and both charges keep the carrier on the defect, and don't show that it glows. A width is at half height, for a Gaussian. It takes one vibration along the line for all those in the cell, and so is narrower than they would give wherever soft and stiff ones both take part. A cross-section is for direct capture by many phonons alone, into one final structure, and is the coefficient over √(3kT/m), with the density-of-states mass. It leaves out capture through excited or hydrogen-like states, other vibrations, Auger capture and light, so a real one can be far larger. The carrier is taken to be in its band, though many oxides trap holes by themselves. A host's atom between the sites, with an empty site beside it, has sometimes just swung aside by about 1 Å, with its bonds whole. A small v is a vacancy.", "notes_with_values_in_HSE06_unless_they_name_another_method": ["Some of these results are doubtful; see the notes after them."], "band_gap_eV": {"HSE06": 1.09, "DD-r²SCAN": 1.1, "HISS": 1.35, "r²SCAN": 0.77}, "level_above_valence_band_eV": {"HSE06": 0.07, "DD-r²SCAN": 0.06, "HISS": 0.16, "r²SCAN": -0.13}, "distance_between_the_minima_u½Å": {"HSE06": 1.68, "DD-r²SCAN": 1.46, "HISS": 2.14, "r²SCAN": 0.84}, "longest_move_of_an_atom_Å": {"HSE06": 0.07, "DD-r²SCAN": 0.06, "HISS": 0.09, "r²SCAN": 0.04}, "states": [{"charge": 1, "net_spin_μB": 3, "structure_in_HSE06": "One Hg lies on a 4-fold site of Si, with 4 Ge at 2.61 Å.", "relaxation_energy_eV": {"HSE06": 0.09, "DD-r²SCAN": 0.07, "HISS": 0.13, "r²SCAN": 0.04}, "phonon_energy_meV": {"HSE06": 16, "DD-r²SCAN": 17, "HISS": 15, "r²SCAN": 22}, "Huang_Rhys_factor": {"HSE06": 5.3, "DD-r²SCAN": 4.2, "HISS": 8.7, "r²SCAN": 1.8}}, {"charge": 0, "net_spin_μB": 2, "structure_in_HSE06": "One Hg lies on a 4-fold site of Si, with 4 Ge at 2.56 to 2.57 Å.", "relaxation_energy_eV": {"HSE06": 0.07, "DD-r²SCAN": 0.06, "HISS": 0.15, "r²SCAN": 0.04}, "phonon_energy_meV": {"HSE06": 16, "DD-r²SCAN": 17, "HISS": 17, "r²SCAN": 23}, "Huang_Rhys_factor": {"HSE06": 4.6, "DD-r²SCAN": 3.7, "HISS": 8.6, "r²SCAN": 1.9}}], "electron_capture": {"reaction": "Hg_Si(+1) + e⁻ → Hg_Si(0)", "centre": "attractive", "energy_released_eV": {"HSE06": 1.02, "DD-r²SCAN": 1.03, "HISS": 1.19, "r²SCAN": 0.9}, "barrier_rests_on_an_extended_curve_in": "HSE06, DD-r²SCAN and HISS", "barrier_on_the_curves_eV": {"HSE06": "over 2.5", "DD-r²SCAN": "over 2.5", "HISS": 1.61, "r²SCAN": "over 2.5"}, "Marcus's_barrier_eV": {"HSE06": "over 2.5", "DD-r²SCAN": "over 2.5", "HISS": 1.97, "r²SCAN": "over 2.5"}, "emitted_light_eV": {"HSE06": 0.95, "DD-r²SCAN": 0.97, "HISS": 1.04}, "its_width_at_0_K_eV": {"HSE06": 0.06, "DD-r²SCAN": 0.06, "HISS": 0.11}, "absorbed_light_that_frees_the_carrier_eV": {"HISS": 1.32}, "doubts_on_the_cross_section": "In HSE06 the capture releases over three times its relaxation energy, where one vibration gives far too little, and other routes usually take over. An attractive centre often captures much faster through its hydrogen-like states.", "direct_multiphonon_cross_section_at_300_K_cm²": {"HSE06": "under 1e-24", "DD-r²SCAN": "under 1e-24", "HISS": "under 1e-24", "r²SCAN": "under 1e-24"}, "in_HSE06": {"coupling_eV_per_u½Å": 0.0045, "coupling_taken_at": "Hg_Si(0)", "Sommerfeld_factor_at_300_K": 6.7}}, "hole_capture": {"reaction": "Hg_Si(0) + h⁺ → Hg_Si(+1)", "centre": "neutral", "energy_released_eV": {"HSE06": 0.07, "DD-r²SCAN": 0.06, "HISS": 0.16, "r²SCAN": -0.13}, "barrier_rests_on_an_extended_curve_in": "HISS", "barrier_on_the_curves_eV": {"HSE06": 0.0, "DD-r²SCAN": 0.0, "HISS": 0.0, "r²SCAN": 0.16}, "Marcus's_barrier_eV": {"HSE06": 0.0, "DD-r²SCAN": 0.0, "HISS": 0.0, "r²SCAN": 0.17}, "absorbed_light_that_frees_the_carrier_eV": {"HSE06": 0.14, "DD-r²SCAN": 0.13, "HISS": 0.31}, "doubts_on_the_cross_section": "The coupling is that of one of several orbitals of nearly the same energy, so the carrier's own may differ.", "direct_multiphonon_cross_section_at_300_K_cm²": {"HSE06": 1.6e-14, "DD-r²SCAN": 1.5e-14, "HISS": 3.2e-14, "r²SCAN": 1.2e-17}, "its_range_among_the_hybrids_in_decades": 0.3, "in_HSE06": {"coupling_eV_per_u½Å": 0.022, "coupling_taken_at": "Hg_Si(+1)", "Sommerfeld_factor_at_300_K": 1.0, "coefficient_at_300_K_cm³_per_s": 2.7e-07, "cross_section_cm²": {"150 K": 3.1e-14, "450 K": 1.1e-14}, "its_activation_energy_near_300_K_eV": -0.03}}, "agreement_between_methods": {"the_level_lies": {"in the gap's lower half": "HSE06, DD-r²SCAN and HISS", "outside the gap": "r²SCAN"}, "the_lower_barrier_on_the_curves_is": {"the hole's": "HSE06, DD-r²SCAN, HISS and r²SCAN"}, "the_electron's_capture_is": {"inverted": "HSE06, DD-r²SCAN, HISS and r²SCAN"}, "the_hole's_capture_is": {"not inverted": "HSE06, DD-r²SCAN and r²SCAN", "inverted": "HISS"}, "range_of_λ_among_the_hybrids_as_percent_of_its_mean": 76}, "atoms_in_HSE06": {"orbital_that_takes_the_carrier": "By Löwdin's projections at x = 0.5 and one k-point, which can make like atoms differ, it has 29% on Ge3 (mostly p), 8% on Ge1 (mostly p), 8% on Ge2 (mostly p) and 6% on Hg1 (mostly p), and 12% on the half of the atoms that is furthest from the defect.", "bonds_and_near_distances_that_change_most_Å_from_+1_to_0": ["Ge3–Hg1 2.611 → 2.561", "Ge2–Hg1 2.611 → 2.565", "Ge1–Hg1 2.611 → 2.565", "Ge4–Hg1 2.611 → 2.570", "Ge3–Si1 2.380 → 2.394", "Si2–Ge2 2.380 → 2.393"], "columns": "atom | place at x = 0, in Å from the defect's middle | move to x = 1, in Å | moments at x = 0 and 1, in μB", "nearest_atoms": ["Hg1 | 0.00 0.00 0.00 | 0.00 0.00 0.00 | 0.43 0.28", "Ge1 | 1.51 1.51 -1.51 | -0.05 -0.05 -0.02 | 0.25 0.16", "Ge2 | -1.51 -1.51 -1.51 | 0.05 0.05 -0.02 | 0.25 0.16", "Ge3 | -1.51 1.51 1.51 | 0.05 -0.05 0.02 | 0.25 0.15", "Ge4 | 1.51 -1.51 1.51 | -0.05 0.05 0.02 | 0.25 0.17", "Si1 | -2.80 2.80 -0.01 | 0.04 -0.04 0.03 | 0.04 0.04", "Si2 | -2.80 -2.80 0.01 | 0.04 0.04 -0.02 | 0.04 0.04"]}, "curves_in_HSE06": {"columns": "x | Q in u½Å | the cell's energy in eV above its own minimum, of Hg_Si(+1) | of Hg_Si(0). Brackets mark a point that the curve leaves out, as one charge's electrons are changing their state there or before it, and a dash one that wasn't obtained.", "points": ["-5.46 | -9.19 | 2.590 | –", "-3.99 | -6.71 | 1.395 | –", "-2.61 | -4.38 | 0.599 | (0.906)", "-1.27 | -2.14 | 0.142 | (0.333)", "0.00 | 0.00 | 0.000 | 0.073", "0.25 | 0.42 | 0.005 | 0.045", "0.50 | 0.84 | 0.022 | 0.021", "0.75 | 1.26 | 0.048 | 0.005", "1.00 | 1.68 | 0.085 | 0.000", "2.28 | 3.84 | (0.409) | 0.150", "3.55 | 5.97 | (0.916) | 0.611", "4.81 | 8.10 | – | 1.410", "6.12 | 10.30 | – | 2.610"]}, "host_crystal": {"primitive_cell_Å": ["2.7734 -2.7734 0.0000", "-2.7734 0.0000 -2.7734", "2.7734 2.7734 0.0000"], "supercell_matrix": [[3, 6, 3], [3, 0, 3], [3, 0, -3]], "nearest_image_Å": 16.6, "means_over_directions_in_HSE06": {"optical_permittivity": 12.37, "static_permittivity": 12.4}, "masses_of_one_band_and_valley_in_HSE06": {"electron": {"density_of_states": 0.33, "harmonic_mean": 0.26}, "hole": {"density_of_states": 0.46, "harmonic_mean": 0.16}}}, "notes_on_the_results": {"notes_with_values_in_HSE06_unless_they_name_another_method": ["Hg_Si(+1) has parallel spins that are shared among several atoms, which a hybrid's single determinant may favour too much.", "In the search for starts Hg_Si(+1) had another spin within 0.1 eV, so its spin is undecided.", "In r²SCAN the search's lowest Hg_Si(+1) had a net spin of 1 μB, but that method's values here are at HSE06's spin.", "At its own structure Hg_Si(+1) has a lower electronic state than the one whose values are given: by 0.06 eV in r²SCAN (net spin 1 μB).", "At the other charge's structure Hg_Si(+1) has a lower electronic state than the one whose values are given: by 0.11 eV in r²SCAN (net spin 1 μB).", "Hg_Si(0) has parallel spins that are shared among several atoms, which a hybrid's single determinant may favour too much.", "In the search for starts Hg_Si(0) had another spin within 0.1 eV, so its spin is undecided.", "In r²SCAN the level lies outside the gap, so one of the two charges would give up its carrier to a band."]}, "run_times": ["HSE06 relaxation and search for lower electronic states in our DFT code, 3 runs (216 atoms): 39 to 72 s each on one H100.", "HSE06 in our DFT code: both charges' relaxations, the points of both curves, and the searches for lower electronic states (216 atoms): 457 s on one H100.", "HSE06 relaxation of the perfect supercell, and band edges in the primitive cell, in our DFT code (216 atoms): 20 s on one H200.", "HSE06 electron–phonon couplings with the band edges in our DFT code (216 atoms): 400 s on one H100.", "DD-r²SCAN in our DFT code: both charges' relaxations, the points of both curves, and the searches for lower electronic states (216 atoms): 708 s on one H100.", "DD-r²SCAN relaxation of the perfect supercell, and band edges in the primitive cell, in our DFT code (216 atoms): 28 s on one H200.", "HISS in our DFT code: both charges' relaxations, the points of both curves, and the searches for lower electronic states (216 atoms): 458 s on one H100.", "HISS relaxation of the perfect supercell, and band edges in the primitive cell, in our DFT code (216 atoms): 24 s on one H200.", "r²SCAN in our DFT code: both charges' relaxations, the points of both curves, and the searches for lower electronic states (216 atoms): 6,336 s on 32 vCPUs (Intel Xeon).", "r²SCAN relaxation of the perfect supercell, and band edges in the primitive cell, in our DFT code (216 atoms): 45 s on 32 vCPUs (AMD EPYC)."]}